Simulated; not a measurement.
{"formula": "Na3Eu(CO3)3", "space_group": "Ama2", "property": "Bader charges", "method": {"name": "r²SCAN, with Bader's analysis of the density", "program": "our DFT code", "known_error": "In our tests on over 100 crystals, our DFT code's and VASP's mean charges of an element differed by 0.01 e in the median, and by about 0.3 e at most, in perchlorates, where our DFT code's match a calculation with all the electrons."}, "notes": ["A Bader charge is not an oxidation state: in a salt it's usually smaller, and in an alloy it also counts how the atoms share the space.", "Our own script averages the atoms' charges, and gives any maximum of the density on a bond between two like atoms of a non-metal or metalloid to those atoms.", "The remaining notes are on the crystal's structure and ground state.", "r²SCAN puts Eu's filled 4f levels too high, which narrows the gap of a compound of divalent Eu or closes it, and its volume can be 5% too small. It also binds trivalent Eu too weakly, by about 0.6 eV for each Eu atom beyond its usual error, in our test against measurement.", "Beside the open 4f shell of trivalent Ce, Eu or Yb, the gap in r²SCAN usually opens at the 4f levels, and was 4 to 8 times too narrow in our tests on five oxides.", "r²SCAN can choose the wrong magnetic order, or give one to a crystal that really has none."], "caution": "The crystal's structure or ground state is in some doubt; see the notes after the results.", "structure": {"cell": {"a": 9.941, "b": 11.006, "c": 7.144}, "sites": [["Na", "4a", 0, 0, 0], ["Na", "4b", 0.25, 0.0164, 0.3189], ["Na", "4b", 0.25, 0.2936, 0.4327], ["Eu", "4b", 0.25, 0.2266, 0.9293], ["C", "4b", 0.25, 0.0105, 0.703], ["C", "8c", 0.0011, 0.2976, 0.7582], ["O", "4b", 0.25, 0.0076, 0.8858], ["O", "4b", 0.25, 0.1146, 0.6231], ["O", "4b", 0.25, 0.4118, 0.1094], ["O", "8c", 0.0098, 0.1984, 0.8507], ["O", "8c", 0.1101, 0.3584, 0.7273], ["O", "8c", 0.1127, 0.1624, 0.2011]], "relaxed_in": "r²SCAN", "starting_structure": "a measured one from the Crystallography Open Database"}, "values": {"mean_charges_e": {"Na": 0.9, "Eu": 2.15, "C": 2.36, "O": -1.33}, "mean_basin_volumes_Å3": {"Na": 8.3, "Eu": 14.6, "C": 3.3, "O": 15.4}}, "ground_state": {"method": "r²SCAN", "program": "our DFT code", "energy_above_hull_meV_per_atom": 0, "magnetic_order": "ferromagnetic", "kind_of_order_is_decided_in_this_method": false}, "notes_on_the_results": {"notes": ["The basins leave out 4% of the cell, where the density is under 0.001 electrons per bohr³.", "The remaining notes are on the crystal's structure and ground state.", "Its Eu has a moment of about 6 μB, which marks it as trivalent, or nearly so. The real trivalent ion has no moment in its ground state, since its orbital moment, which is left out here, cancels its spin. r²SCAN also puts its one empty majority-spin 4f level at or just above the Fermi level, which closes any real gap or makes it far too narrow.", "The magnetic order is undecided, since the lowest states are too close to rank with confidence.", "The gap depends on the order: in r²SCAN and on the same k-points, another state, with opposed spins and no net moment, has a gap that is 0.06 eV wider.", "A distortion to a lower symmetry shifts atoms by up to 0.04 Å, which is averaged out in the structure that is given."]}, "run_times": {"this_property": ["Our DFT code, r²SCAN single point with Bader charges (64 atoms, 64 k-points, spin-polarised): 8.2 min on 16 vCPUs (AMD EPYC)."]}}